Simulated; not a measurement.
{"formula": "WTe2", "space_group": "P6_3/mmc", "property": "point defect", "of": {"defect": "Nb on W's site"}, "method": {"name": "DD-RSH-CAM supercell at one k-point, with the atoms held where r²SCAN+rVV10 left them after a search in PBEsol, and corrected for its size", "program": "VASP 6.6.1, with our DFT code for the band gap and the permittivities, our DFT code for the step to the valence-band top, and pydefect 0.10.1 for the correction", "known_error": "Four deep acceptors' levels were 0.4 to 1.2 eV deeper than measured. Any check of this hybrid's levels against measurement, here or in the notes, used r²SCAN's step from the supercell's highest filled level to the valence-band top. None was repeated with the hybrid's own step, which is used here. That step is calculated in our DFT code, and is taken to be the same in VASP."}, "notes": ["Charges from +2 to −1 were calculated, in a supercell of 54 atoms whose images lie 10.6 Å apart. There, at one mean-value k-point, away from Γ, VASP relaxed 13 defect structures with PBEsol, and then, with r²SCAN+rVV10, the best at each charge that the defect held. A relaxation stops, often at its first step in the second functional, once it is predicted to gain under 4 meV more in the first or 8 meV in the second, and that gain is counted. One that runs out of steps may have up to 50 meV left. The size correction (after Kumagai and Oba) uses a static permittivity of 8.3 to 18.5 by axis.", "Where Nb has a partly filled d or f shell, its levels are less sure, since its structures and spins come from semilocal functionals, and a hybrid too can misplace such a shell.", "Each charge's spin was chosen at a k-point that splits degenerate levels, and in PBEsol unless another came close there, so a higher one may be the true one. Only the nearest neighbours are listed, so longer bonds may be left out.", "The remaining notes are on the crystal's structure and ground state.", "A real form can lie above another if it is made at high pressure or temperature. DFT can also misrank two forms, as r²SCAN puts rutile above anatase, and hcp Co above bcc.", "Without spin–orbit coupling, a narrow gap in r²SCAN+rVV10 of a compound of Sb, Te, Hg or Tl can be too wide as well as too narrow.", "With spin–orbit coupling a gap in r²SCAN+rVV10 is usually too narrow, so it needn't be nearer the real one than the gap without."], "caution": "Some of these results are doubtful; see the notes after them.", "structure": {"cell": {"a": 3.539, "c": 14.212}, "sites": [["W", "2c", "1/3", "2/3", 0.25], ["Te", "4f", "1/3", "2/3", 0.6234]], "relaxed_in": "r²SCAN+rVV10", "starting_structure": "a calculated one from the Materials Project"}, "values": {"host_band_gap_eV": 1.2, "stable_charges": [0, -1], "transition_levels": [{"charges": "0/-1", "above_valence_band_eV": null, "below_conduction_band_eV": null}]}, "ground_state": {"method": "r²SCAN+rVV10", "program": "our DFT code", "energy_above_hull_meV_per_atom": 30, "magnetic_order": "none"}, "notes_on_the_results": {"notes": ["VASP then ran DD-RSH-CAM on three of the defect's structures and on the perfect cell, with the atoms held. Those are the states that were stable in r²SCAN or might become so, with any other spin that lay lowest in PBEsol but that neither of the two could hold, and the hybrid hasn't tested any other charge. The valence-band top is the perfect cell's highest level, moved by DD-RSH-CAM's own step from its k-point to the true top, and the gap of 1.2 eV is DD-RSH-CAM's by our DFT code. These values leave out spin–orbit coupling, which narrows the ground state's gap by 0.19 eV. The step from the perfect cell's highest filled level to the valence-band top is 0.22 eV, by two DD-RSH-CAM runs in our DFT code on r²SCAN+rVV10's structures: the perfect supercell at its one k-point, and the crystal's own cell on a k-mesh. Having only one k-point shifts that level, usually downwards through the exact exchange, and counting the step from it cancels that error. DD-RSH-CAM's share of exact exchange falls from 100% at short range to 7% at long range, which is the inverse of the crystal's electronic permittivity, and is half way between at 0.4 Å. Where a band edge is made of d levels whose shell isn't full, DD-RSH-CAM's gap can be far too wide: by 1 to 3 eV in the monoxides from MnO to NiO (Liu et al., 2020, J. Phys.: Condens. Matter 32, 015502). In our tests it is 0.7 eV too wide in TiO₂, whose shell is empty, and in LiCoO₂, whose cobalt has no moment, it is 6.5 eV where HSE06 gives 4.2.", "A carrier is widely spread in the hybrid. In so small a cell its exchange with itself and the size correction then make its level too deep, so that isn't settled. In our tests such acceptors came out 0.15 to 0.35 eV deeper than measured.", "As the Fermi level rises through the gap, the defect's charge goes from 0 to −1. (0/−1) isn't settled, and came out 0.15 eV above the valence-band top and 1.04 eV below the conduction-band bottom. No positive state was found to be stable in the gap (though the crossing (+1/0) lies only 0.04 eV inside the valence band).", "Counting from the valence-band top, the study from r²SCAN+rVV10's energies, in HSE06's gap of 1.2 eV, has (0/−1) at 0.07 eV. That puts (0/−1) 1.17 eV below HSE06's conduction-band bottom.", "At a charge of 0, with one unpaired electron, it has 6 Te at 2.77 Å, where W had 6 Te at 2.72 Å. At a charge of −1, it has 6 Te at 2.76 Å, where W had 6 Te at 2.72 Å.", "At a charge of 0 a carrier has a wide orbital, which in so small a cell gains up to 0.12 eV too much by exchange with itself, so it may be bound that much less.", "The remaining notes are on the crystal's structure and ground state.", "The crystal lies 30 meV per atom above another structure of this formula, one from the Materials Project in space group Pmn2_1."]}, "run_times": {"this_property": ["Our DFT code, r²SCAN DFPT permittivity and Born charges with their ground state (6 atoms, 243 k-points, further k-points of its own for the field's response): 17 s on 16 vCPUs (AMD EPYC).", "Our DFT code, RPA@r²SCAN dielectric matrix at one q-point with its ground state (6 atoms, 9 k-points, 643 empty bands, 150 eV screening cutoff): 9 s on 16 vCPUs (AMD EPYC).", "Our DFT code, DD-RSH-CAM single point (6 atoms, 128 k-points): 32 s on 16 vCPUs (AMD EPYC).", "Our DFT code, DD-RSH-CAM's screened stand-in single point with band energies (6 atoms, 128 k-points, bands at 2 k-points): 47 s on 16 vCPUs (AMD EPYC).", "Our DFT code, r²SCAN single point, 2 runs (6 atoms): 4 s (98 k-points) and 4 s (363 k-points) on 4 vCPUs (AMD EPYC 9R45).", "Our DFT code, r²SCAN single point with band energies, 4 runs (6 atoms): from 4 s (98 k-points, bands at 24 k-points) to 9 s (128 k-points, bands at 4 k-points) on 4 vCPUs, summing to 25 s.", "Our DFT code, HSE06 single point with band energies (6 atoms, 128 k-points, bands at 2 k-points): 77 s on 16 vCPUs (Intel Xeon).", "Our DFT code, r²SCAN DFPT Γ-point phonons, permittivity and Born charges with their ground state (6 atoms, 243 k-points, further k-points of its own for the field's response): 71 s on 4 vCPUs (AMD EPYC 9R45).", "pydefect, finite-size charge corrections, 16 runs: 2 to 4 s each on 4 vCPUs (Intel Xeon), summing to 48 s.", "Our DFT code, DD-RSH-CAM single point of the perfect supercell for the step to the valence-band top (54 atoms, 1 k-point): 19 s on 16 vCPUs (Intel Xeon).", "Our DFT code, DD-RSH-CAM single point with band edges for the step to the valence-band top (6 atoms, 128 k-points): 9 s on 16 vCPUs (Intel Xeon).", "Its runs, timed or not, include those on the perfect crystal, and the semilocal search for the defect's structures."]}}